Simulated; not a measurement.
{"formula": "CsMoO(P2O7)", "space_group": "P2_1/c", "property": "Bader charges", "method": {"name": "r²SCAN+U (U = 2.7 eV on Mo), with Bader's analysis of the density", "program": "our DFT code", "known_error": "In our tests on over 100 crystals, our DFT code's and VASP's mean charges of an element differed by 0.01 e in the median, and by about 0.3 e at most, in perchlorates, where our DFT code's match a calculation with all the electrons."}, "notes": ["Sites are numbered by element in the order of the structure's list, and are given only where an element's atoms differ by 0.05 e or more.", "A Bader charge is not an oxidation state: in a salt it's usually smaller, and in an alloy it also counts how the atoms share the space.", "Our own script averages the atoms' charges, and gives any maximum of the density on a bond between two like atoms of a non-metal or metalloid to those atoms.", "The remaining notes are on the crystal's structure and ground state.", "The gap in r²SCAN+U may be too narrow, but a U on Mo or W can also open a gap in a crystal that is really a metal.", "r²SCAN+U can choose the wrong magnetic order, or give one to a crystal that really has none.", "A U can give moments to a compound with one d electron that really has none, as it does the metal SrVO₃, and VO₂, whose ions really pair."], "values": {"mean_charges_e": {"Cs": 0.93, "Mo": 2.71, "P": 3.88, "O": -1.43}, "charges_of_unlike_sites_e": {"O1": -1.61, "O2": -1.55, "O3": -1.48, "O4": -1.47, "O5": -1.46, "O6": -1.48, "O7": -1.53, "O8": -0.82}, "mean_basin_volumes_Å3": {"Cs": 37.3, "Mo": 9.8, "P": 2.8, "O": 16.4}}, "structure": {"cell": {"a": 5.16, "b": 11.869, "c": 12.99, "beta": 111.51}, "sites": [["Cs", "4e", 0.2193, 0.1557, 0.4497], ["Mo", "4e", 0.4507, 0.5492, 0.6895], ["P", "4e", 0.0418, 0.6719, 0.8069], ["P", "4e", 0.1388, 0.6006, 0.4165], ["O", "4e", 0.1296, 0.6975, 0.33], ["O", "4e", 0.1483, 0.6046, 0.91], ["O", "4e", 0.161, 0.0684, 0.1014], ["O", "4e", 0.1617, 0.6435, 0.7184], ["O", "4e", 0.279, 0.1783, 0.7486], ["O", "4e", 0.2876, 0.5065, 0.3817], ["O", "4e", 0.2894, 0.6444, 0.5322], ["O", "4e", 0.4453, 0.5278, 0.1944]], "relaxed_in": "r²SCAN+U (U = 2.7 eV on Mo)", "starting_structure": "a measured one from the Crystallography Open Database"}, "ground_state": {"method": "r²SCAN+U", "program": "our DFT code", "energy_above_hull_meV_per_atom": 0, "magnetic_order": "antiferromagnetic"}, "run_times": {"this_property": ["Our DFT code, r²SCAN+U single point with Bader charges (96 atoms, 36 k-points, spin-polarised): 5.4 min on 16 vCPUs (AMD EPYC)."]}}